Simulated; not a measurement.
{"compound": "K4(OSiMe3)4", "formula": "C12H36K4O4Si4", "g_per_mol": 513.1, "ligands_with_charges_guessed_from_their_bond_lengths": {"OSiMe3": "C[Si](C)(C)[O-], bound by 1 O to 3 metal atoms"}, "crystal": "The start is a measured structure (at 153 K, Pauer and Sheldrick, 1993, doi:10.1107/S0108270193001301; COD 2001501). As it's used here, it's in F-43c and is made of molecules, with 2 C12H36K4O4Si4 in a primitive cell.", "method": "Plane-wave PAW DFT in VASP 6.6.1, at 520 eV, without spin–orbit coupling. rev-vdW-DF2 relaxed the crystal, with its cell and in its starting symmetry unless a mode at Γ proved clearly unstable, and the free molecule. r²SCAN-D4, r²SCAN+rVV10 and, in all but the dearest crystals, PBE0-D4 are single points on those structures. The compound is taken to stay this crystal and to evaporate whole: melting, other crystal forms, the loss of a ligand and decomposition weren't calculated, so a value doesn't show that it can be sublimed. Each molecule is in a cube that keeps it over 9 Å from its images, with a dipole correction. The crystal's k-mesh is 2×2×2 for its energies, in a primitive cell of 12.3×12.3×12.3 Å, and repeats over at least 10.5 Å for its relaxation. PBE0's exact exchange is cut off at 7 Å in both phases. No other size of molecule was tried in the vapour. Every method shares rev-vdW-DF2's harmonic vibrations. The crystal has no thermal expansion or disorder, which overstates the entropy of sublimation and the pressure. The gas is ideal, with one conformer and any mirror image. Above its melting point the real pressure is the liquid's, which is lower. The vibrations come from finite differences, of 0.007 Å in the gas and 0.015 Å in the crystal, in a cell of 120 atoms at one k-point, with Phonopy and no dipole–dipole correction. Imaginary modes count as real, and none as under 8 cm⁻¹. By our own approximation, each group that can turn has a weak further spring, so that its entropy tends to a free rotor's and doesn't grow without limit.", "known_errors": ["In a check against measurements, rev-vdW-DF2 met our marks for enthalpies and temperatures, but missed our mark for changes between like compounds. They're mostly halides, carbonyls, cyclopentadienyls and β-diketonates, with no amide or alkoxide. Some vibrations, single points and gases' shapes were redone after its first scores.", "On 69 measured crystals the enthalpy's mean error was 13% in rev-vdW-DF2, 13% in r²SCAN-D4, 19% in r²SCAN+rVV10 and 11% in PBE0-D4, with biases of +8%, +3%, +17% and +3%. Part of that is the measurements', as two of one compound differ by 13% on average, in the 39 that have several. In rev-vdW-DF2 the change between 92 like pairs was off by 14 kJ/mol (81% of its mean size), with the right sign in 40 of the 53 changes of 10 kJ/mol or more.", "On 29, the kelvins at which a measured pressure is reached were off by 8%, 12%, 8% and 12%, in that order of methods, and the pressures by a mean 1.0, 1.6, 1.0 and 1.7 powers of ten. For the 16 metal-organics, hypothetical packings included, log10 of the calculated pressure over the measured one averaged +1.2, +1.9, +0.1 and +2.4, and 9 M(acac)3's entropies of sublimation were 12 to 20% too high, which r²SCAN+rVV10's high enthalpies offset.", "Hypothetical packings were off by 24% in 25 enthalpies and 15% in 6 temperatures, in rev-vdW-DF2. The worst temperature, ZrBr4's, was off by -44%.", "A second DFT program, our DFT code, repeated 44 early crystals' static energies on the same structures. It differed by a mean 1.5% in r²SCAN+rVV10, but was always lower in rev-vdW-DF2: by 4 to 7% for compounds with carbon, and by up to 18% for halides.", "In small crystals, 680 eV (six tested) or finer grids (five) moved the static energies by 0.6% at most. Another 3 Å on the least vacuum and the mesh's least repeat (eleven) moved them by up to 0.3%, or 2% in SbI3. A larger cell for the vibrations moved six crystals' entropies by up to 1.6%, and their lowest optical modes by up to 7%, but in 39 whose first cell had forces of over 0.04 eV/Å it moved the entropy by up to 6%, and in 17 of those a low mode by 10 to 58%. ", "For a random 30 early molecules of over 35 atoms, a longer search of the gas's shapes, from another seed, gained at most 0.6 kJ/mol (0.3% of the static energy). "], "spin": {"net_unpaired_electrons": "0", "about": "No other spin of the crystal's own molecule was calculated. The monomer's spin was chosen separately."}, "sublimation": [{"change": "K4(OSiMe3)4, crystal → K4(OSiMe3)4, gas", "static_energy_kJ_per_mol": {"rev-vdW-DF2": 194.4, "r²SCAN-D4": 177.3, "r²SCAN+rVV10": 194.6, "PBE0-D4": 184.6, "range": "17.3 kJ/mol, 9% of their mean size"}, "enthalpy_at_298_K_kJ_per_mol": {"rev-vdW-DF2": 187.6, "r²SCAN-D4": 170.5, "r²SCAN+rVV10": 187.8, "PBE0-D4": 177.8, "range": "17.3 kJ/mol, 10% of their mean size"}, "entropy_at_298_K_and_1_bar_J_per_mol_K": 317, "zero_point_change_kJ_per_mol": -8.1}, {"change": "1/4 K4(OSiMe3)4, crystal → KC3H9OSi (the monomer), gas", "static_energy_kJ_per_mol": {"rev-vdW-DF2": 186.6, "r²SCAN-D4": 185.1, "r²SCAN+rVV10": 193.8, "PBE0-D4": 183.3, "range": "10.5 kJ/mol, 6% of their mean size"}, "enthalpy_at_298_K_kJ_per_mol": {"rev-vdW-DF2": 181.1, "r²SCAN-D4": 179.5, "r²SCAN+rVV10": 188.3, "PBE0-D4": 177.8, "range": "10.5 kJ/mol, 6% of their mean size"}, "entropy_at_298_K_and_1_bar_J_per_mol_K": 206, "zero_point_change_kJ_per_mol": -4.8}], "vapour_pressure_over_the_crystal": {"°C": [25, 175, 225, 275], "log10_Pa": {"r²SCAN-D4": [-8.3, 1.6, 3.6, 5.2], "PBE0-D4": [-9.6, 0.8, 2.8, 4.5]}, "K_at_which_it_is_133_Pa_(1_Torr)": {"rev-vdW-DF2": 507, "r²SCAN-D4": 460, "r²SCAN+rVV10": 508, "PBE0-D4": 480, "range": "48 K, 10% of their mean size"}, "share_of_the_molecules_there": {"K4(OSiMe3)4": {"rev-vdW-DF2": 1.0, "r²SCAN-D4": 1.0, "r²SCAN+rVV10": 1.0, "PBE0-D4": 1.0}, "KC3H9OSi (the monomer)": {"rev-vdW-DF2": 7.8e-06, "r²SCAN-D4": 1.6e-07, "r²SCAN+rVV10": 1.5e-06, "PBE0-D4": 1.7e-06}}}, "parts_of_the_first_static_energy_kJ_per_mol": {"parting_the_rigid_molecules_in_rev-vdW-DF2": 217.9, "their_relaxing_in_the_gas_in_rev-vdW-DF2": -23.5, "the_D4_term_of_r²SCAN-D4": 91.8, "the_D4_term_of_PBE0-D4": 159.4}, "in_rev-vdW-DF2": {"mean_bonds_Å": {"measured": {"K–O": 2.629, "K to K (bridged, and perhaps no bond)": 3.738}, "relaxed_crystal": {"K–O": 2.622, "K to K (bridged, and perhaps no bond)": 3.752}, "gas": {"K–O": 2.596, "K to K (bridged, and perhaps no bond)": 3.702}}, "crystal": {"density_g_per_cm3": 1.284, "short_contacts_between_molecules_Å": {"H···H": 2.36, "C···H": 3.1, "Si···H": 3.8, "K···C": 3.59}, "lowest_optical_modes_at_Γ_cm-1": "35 35 35 48 48 49 49 49 53 53 53 56", "space_group": "F-43c", "hall_symbol": "F -4a 2 3", "cell_Å_and_degrees": [17.447, 17.447, 17.447, 90.0, 90.0, 90.0], "fractional_sites": "K 0.3260 0.1740 0.3260; Si 0.8775 0.3775 0.8775; O 0.3242 0.3242 0.3242; C 0.8878 0.4782 0.8372; H 0.3304 0.0041 0.8304; H 0.9154 0.4772 0.7803; H 0.4227 0.0156 0.8744"}, "gas": {"K4(OSiMe3)4": {"search": "The learned potential OrbMol-v2 relaxed 24 shaken starts, with any groups turned, and no other isomer tried. DFT relaxed the shape that it has in the crystal's start, and the potential's lowest. The second ended lower, by 2.5 kJ/mol.", "ligand_atoms_at_bonding_distance": "K has 3 O (×4)", "dipole_D": 0.0, "symmetry_within_0.3_Å": {"symmetry_number": 4}, "lowest_modes_cm-1": "20 21 21 22 24 24 28 30 30 45 45 46", "structure_Å": "K 0.942 1.495 1.420; K -1.209 -1.469 1.233; K 1.542 -1.176 -1.173; K -1.276 1.150 -1.479; Si 2.623 -1.587 2.240; Si -3.013 1.624 1.643; Si 2.525 2.247 -1.729; Si -2.135 -2.284 -2.154; O 1.316 -1.092 1.429; O -1.572 1.117 1.117; O 1.253 1.421 -1.174; O -0.997 -1.446 -1.372; C 2.236 -2.920 3.524; C 3.455 -0.145 3.160; C 3.939 -2.299 1.067; C -2.887 2.983 2.952; C -4.015 0.199 2.405; C -4.068 2.312 0.217; C 2.073 3.473 -3.096; C 3.853 1.082 -2.434; C 3.369 3.236 -0.342; C -1.422 -3.536 -3.379; C -3.294 -1.136 -3.131; C -3.240 -3.249 -0.943; H 1.795 -3.812 3.046; H 1.512 -2.551 4.271; H 3.136 -3.248 4.069; H 2.767 0.322 3.886; H 3.799 0.639 2.461; H 4.342 -0.474 3.726; H 4.289 -1.543 0.341; H 3.550 -3.164 0.501; H 4.831 -2.651 1.613; H -2.358 3.866 2.554; H -2.327 2.630 3.834; H -3.877 3.319 3.300; H -3.485 -0.252 3.263; H -4.214 -0.599 1.667; H -4.996 0.537 2.778; H -4.269 1.541 -0.549; H -3.572 3.166 -0.277; H -5.050 2.672 0.567; H 2.952 4.028 -3.465; H 1.340 4.214 -2.735; H 1.624 2.953 -3.959; H 3.457 0.476 -3.268; H 4.240 0.392 -1.663; H 4.722 1.636 -2.827; H 3.750 2.574 0.457; H 2.674 3.962 0.117; H 4.233 3.813 -0.713; H -0.778 -4.268 -2.865; H -0.809 -3.032 -4.145; H -2.211 -4.100 -3.905; H -2.739 -0.546 -3.881; H -3.825 -0.432 -2.465; H -4.068 -1.699 -3.678; H -2.652 -3.964 -0.341; H -4.014 -3.834 -1.467; H -3.771 -2.572 -0.249"}, "KC3H9OSi (the monomer)": {"search": "The learned potential OrbMol-v2 relaxed 24 shaken starts, with its groups turned and its ligands swung about the metal. DFT relaxed the shape that it has in the crystal's start, and the potential's lowest. They ended within 0.3 kJ/mol.", "net_unpaired_electrons": 0, "ligand_atoms_at_bonding_distance": "K has 1 O", "dipole_D": 9.9, "symmetry_within_0.3_Å": {"symmetry_number": 3}, "lowest_modes_cm-1": "38 38 137 163 163 187 187 191 288 288 310 586", "structure_Å": "K -0.091 -2.156 -1.710; Si 0.037 0.875 0.694; O -0.016 -0.386 -0.306; C -1.647 1.736 0.857; C 1.268 2.200 0.116; C 0.562 0.379 2.450; H -2.409 1.037 1.241; H -1.997 2.101 -0.124; H -1.609 2.599 1.542; H 0.995 2.578 -0.884; H 2.287 1.784 0.047; H 1.303 3.063 0.802; H 1.563 -0.085 2.443; H -0.141 -0.356 2.876; H 0.598 1.244 3.133"}}}, "run_times": ["r²SCAN single point on a molecule, to choose its spin, in VASP, 2 runs (15 to 60 atoms): 46 to 123 s each on 16 vCPUs (AMD EPYC).", "rev-vdW-DF2 relaxation of a crystal and its cell in VASP (120 atoms): 342 s on 16 vCPUs (AMD EPYC).", "rev-vdW-DF2 force constants of a crystal by finite differences in VASP (120 atoms): 1,092 s on 16 vCPUs (Intel Xeon).", "phonons and free energies from the force constants, in Phonopy (120 atoms): 4 s on 4 vCPUs (AMD EPYC).", "single points on a crystal, up to r²SCAN+rVV10, in VASP (120 atoms): 1,245 s on 16 vCPUs (Intel Xeon).", "single points on a crystal, up to PBE0, in VASP (120 atoms): 5,427 s on 32 vCPUs (AMD EPYC).", "rev-vdW-DF2 single point on a molecule in its crystal's shape, in VASP (60 atoms): 212 s on 16 vCPUs (AMD EPYC).", "a search of a molecule's shapes, with the learned potential OrbMol-v2, 2 runs (15 to 60 atoms): 26 to 186 s each on 8 vCPUs (AMD EPYC).", "rev-vdW-DF2 relaxation of a molecule in VASP, 4 runs (15 to 60 atoms): 184 to 2,210 s each on 16 vCPUs (AMD EPYC).", "rev-vdW-DF2 force constants of a molecule by finite differences in VASP, 3 runs (15 to 60 atoms): 1,010 to 3,046 s each on 16 vCPUs (AMD EPYC, Intel Xeon).", "single points on a molecule, up to r²SCAN+rVV10, in VASP, 2 runs (15 to 60 atoms): 171 to 1,287 s each on 16 vCPUs (AMD EPYC).", "single points on a molecule, up to PBE0, in VASP, 2 runs (15 to 60 atoms): 99 to 1,927 s each on 16 vCPUs (AMD EPYC)."]}